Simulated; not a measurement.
{"fragment": "CHC", "formula": "C2H", "face": "Al₃Sc(111)", "about": "Part of a network of reactions for the thermal atomic layer deposition of Al3Sc on itself. The slab was cut from the crystal at rev-vdW-DF2's lattice (a = 4.094 Å), and is 7.3 Å thick, with its lowest 50% of atoms held and Al and Sc outermost. In rev-vdW-DF2 it had the lowest surface energy of 9 endings of 5 low-index faces that aren't polar, each in its smallest cell, at chemical potentials midway between those of the film's equilibria with its two neighbouring solids. In rev-vdW-DF2's tests of this slab with Cl, CO and an adatom, a finer k-mesh than the energies' moved an energy of adsorption by up to 0.03 eV (2.3%), a wider cell (where the site was the same) by 0.04 eV (2.8%), and more held layers by 0.11 eV (7.6%), where the percentages are of those energies' mean size.", "method": "Plane-wave PAW DFT. rev-vdW-DF2 made the structures and vibrations, from starts that learned potentials proposed, and r²SCAN+rVV10, optB88-vdW and RPBE are single points on those structures. optB88-vdW is close kin to rev-vdW-DF2, so their agreement shows little, and RPBE has no dispersion, so it binds large fragments too weakly. A star marks what is adsorbed. Each fragment is alone in its cell on a clean face, where a film that grows is crowded and rough. Energies are electronic, with no zero-point energy unless they say so. The slab is Al48Sc16, with its lowest 32 atoms held, in a cell of 1.16 nm² by 22.5 Å, with a dipole correction. Its k-mesh is 2×2 shifted for structures and 3×3 shifted for energies, which are extrapolated from a Gaussian smearing of 0.2 eV. Each energy had a search for lower electronic states. rev-vdW-DF2's also tested for a magnet, and the other methods have spin only where it found one. Free molecules and solids were relaxed in rev-vdW-DF2 too, in cells and meshes of their own, and each method has one cutoff for them and the slab. Atoms count as bonded within 1.22 times the sum of their covalent radii plus 0.1 Å, and hollows of different stacking aren't told apart. Wavenumbers are with the slab held still, so by the reduced mass the stretch of a bond to one of its atoms is too low, by up to about half where that atom is much the lighter.", "search": "The learned potential PET-MAD relaxed 40 starts, which were made by docking it at random sites. It then tried 16 changes to the lowest. Another learned potential relaxed 96 more starts. DFT relaxed 2 of the proposed structures.", "known_errors": ["Against 9 binding energies of H, O and small molecules on Ru, Rh and Ir, derived from measurements, the mean absolute error was 0.33 eV (29% of the mean size) in rev-vdW-DF2, 0.49 (43%) in r²SCAN+rVV10, 0.33 (29%) in optB88-vdW and 0.29 (25%) in RPBE. In rev-vdW-DF2, all of them were too strong. RPBE's error is mostly that of NH₃ and two alkanes, which it binds too weakly or not at all. In rev-vdW-DF2, 7 differences between them of over 0.2 eV (0.61 on average) were 25% off, and 100% had the right sign. So rev-vdW-DF2 missed our pass mark (0.2 eV and 25%, with differences under 50% off and 85% right in sign). Trends between faces are barely tested. No measured case had a halogen, a precursor or a large ligand, or was on Mo or a compound.", "A random 75 early fragments were searched again, about three times as hard and from another seed. In rev-vdW-DF2 that found a state over 0.1 eV lower (3% of a mean formation energy) in 6 of them, by at most 0.8 eV. The larger ones among them had had about 50 to 65 starts on PET-MAD, where later ones have 112."], "formation_energy_eV": {"reaction": "2 CH4(g) → CHC* + 3.5 H2(g)", "rev-vdW-DF2": 2.96, "r²SCAN+rVV10": 3.14, "optB88-vdW": 2.86, "RPBE": 3.71, "range": "0.85 eV, 27% of their mean size (0.28 eV without RPBE)", "signs": "agree"}, "in_rev-vdW-DF2": {"bonded": "C to 3 Al and 1 Sc; C to 2 Al and 1 Sc", "bonds_to_the_slab_Å": {"C1–Al(s)": [1.95, 2.08, 2.09], "C1–Sc(s)": [2.42], "C2–Al(s)": [2.06, 2.06], "C2–Sc(s)": [2.34]}, "own_bonds_Å": {"C1–C2": 1.5, "C2–H3": 1.11}, "bader_charge_e": -2.93, "bader_charges_e": {"C1": -1.82, "C2": -1.14, "H3": 0.02}, "work_function_eV": {"clean": 4.43, "with_it": 4.25}, "d_band_centre_of_the_bonded_atoms_when_clean_eV": 1.94, "largest_move_of_a_slab_atom_Å": 0.4, "wavenumbers_cm-1": "276 374 391 463 469 792 965 1045 2900", "poses_and_their_eV_above_it_on_the_structures_mesh": [["C to 3 Al and 1 Sc; C to 2 Al and 1 Sc", 0.0], ["C to 2 Al and 1 Sc (×2)", 0.21]], "structure_Å": "C1 0.00 0.00 0.08; C2 0.01 1.24 0.92; H3 0.00 1.14 2.02; Sc(s) 0.02 0.08 -2.33; Al(s) 0.03 -1.95 -0.03; Al(s) -1.72 1.14 -0.19; Al(s) 1.75 1.12 -0.17; Sc(s) 0.02 3.36 -0.08"}, "run_times": ["a search for a fragment's poses with the learned potential PET-MAD (67 atoms): 153 s on 16 vCPUs (AMD EPYC).", "relaxations with a learned potential, and not DFT (67 atoms): 15 s on one shared H100.", "rev-vdW-DF2 relaxation of a slab, 3 runs (64 to 67 atoms): 17 to 63 s each on 16 vCPUs (AMD EPYC).", "rev-vdW-DF2 single point on a slab, with a search for lower electronic states, 3 runs (64 to 67 atoms): 12 to 221 s each on 16 vCPUs (AMD EPYC).", "r²SCAN+rVV10 single point on a slab, with a search for lower electronic states, 2 runs (64 to 67 atoms): 69 to 101 s each on 16 vCPUs (AMD EPYC).", "optB88-vdW single point on a slab, with a search for lower electronic states, 2 runs (64 to 67 atoms): 29 to 43 s each on 16 vCPUs (AMD EPYC).", "RPBE single point on a slab, with a search for lower electronic states, 2 runs (64 to 67 atoms): 25 to 30 s each on 16 vCPUs (AMD EPYC).", "rev-vdW-DF2 force constants of an adsorbate by finite differences in the DFT code (67 atoms): 176 s on 16 vCPUs (AMD EPYC)."]}